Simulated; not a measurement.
{"formula": "K2CeScSe4", "space_group": "P2/m", "property": "refractive index and optical absorption", "method": {"name": "r²SCAN+rVV10 by independent particles, moved to HSE06's gap, without excitons, local fields, phonons or spin–orbit coupling", "program": "dft", "known_error": "We have no test on magnets, and in our tests on 54 other crystals with direct gaps over 1.2 eV, it missed the refractive index measured below the gap by 3% on average."}, "notes": ["Spin–orbit coupling, which is left out, splits a partly filled f shell, and may change the gap and this spectrum markedly.", "The onsets share the error of HSE06's gap. We have no test on such magnets, and in our tests on 44 magnetic insulators of 3d metals HSE06 missed the measured gap by 0.7 eV on average.", "Coordinates of k are in the reciprocal axes of the conventional cell.", "The remaining notes are on the crystal's structure and ground state.", "r²SCAN leaves the 4f electron of trivalent Ce at the Fermi level, which can make an insulator a metal. A partly filled 4f shell has several states in r²SCAN, and a calculation can end in one that is up to 0.1 eV per atom above the lowest.", "Beside the open 4f shell of trivalent Ce, Eu or Yb, the gap in r²SCAN+rVV10 usually opens at the 4f levels, and was 4 to 8 times too narrow in our tests on five oxides.", "r²SCAN+rVV10 can choose the wrong magnetic order, or give one to a crystal that really has none."], "caution": "Some of these results are doubtful; see the notes after them.", "structure": {"cell": {"a": 7.243, "b": 4.174, "c": 7.91, "beta": 107.63}, "sites": [["K", "1a", 0, 0, 0], ["K", "1e", 0.5, 0.5, 0], ["Ce", "1f", 0, 0.5, 0.5], ["Sc", "1g", 0.5, 0, 0.5], ["Se", "2m", 0.2567, 0, 0.7092], ["Se", "2n", 0.2841, 0.5, 0.2994]], "relaxed_in": "r²SCAN+rVV10", "starting_structure": "a calculated one from the Alexandria database"}, "values": {"refractive_index_at_long_wavelengths": 2.15, "electronic_permittivity": 4.63, "refractive_index_at_589_nm": 2.24, "refractive_index_at_589_nm_by_polarisation": {"perpendicular to the ab plane": 2.13, "along b": 2.29, "along a": 2.29}, "birefringence_at_long_wavelengths": 0.132, "birefringence_at_589_nm": 0.166, "abbe_number": null, "onset_of_direct_absorption_at_1_per_μm_eV": 2.68, "onset_above_band_gap_eV": 0.18, "onset_of_direct_absorption_at_10_per_μm_eV": 4.74, "direct_absorption_at_589_nm_per_μm": 0, "efficiency_of_an_ideal_solar_cell_0.5_μm_thick_by_direct_absorption_percent": 7.4}, "ground_state": {"method": "r²SCAN+rVV10", "program": "dft", "energy_above_hull_meV_per_atom": 30, "magnetic_order": "ferromagnetic", "kind_of_order_is_decided_in_this_method": false}, "notes_on_the_results": {"notes": ["Every transition is moved up by 2.03 eV, which makes the least direct gap 2.54 eV, as in HSE06. The band gap in HSE06 is 2.49 eV, and without a phonon or the flip of a spin nothing is absorbed between the two.", "The transition across r²SCAN+rVV10's least direct gap, at the zone-boundary point k = (0.5, 0.5, −0.5), is weak: its Kane energy 2|p|²/m is 0.02 eV, as a mean over polarisations. The first transition at that point whose mean Kane energy is 1 eV or more lies 1.93 eV higher.", "Some polarisation reaches 1 per μm at 2.58 eV, and each has done so by 4.23 eV. But they don't all reach it at once until 4.65 eV.", "Up to 10 eV, the mean ε₂, smoothed by 0.1 eV, has peaks of 0.33 at 2.9 eV, 7.8 at 5.1 eV, 5.7 at 6.2 eV and 6.7 at 8.7 eV.", "The mean index rises by 0.0954 from 656 to 486 nm, for an Abbe number of 13.0, which doesn't count, since the crystal absorbs at or near those wavelengths.", "Sunlight (AM1.5G) offers 6.3 mA/cm² above the band gap of 2.49 eV, of which a film 500 nm thick on a mirror, with no reflection at its front, absorbs 3.7. With only the radiative loss of a perfect absorber with that gap, a film's efficiency would be 7.4%. That is as uncertain as the absorption near the edge.", "The shift exceeds the gap that it corrects, so the strength of the absorption near the edge is uncertain. Where that absorption is strong, the index is uncertain too, even at long wavelengths. In a magnet one shift for all transitions is crude, and those within an ion's own shell, which colour many such crystals, are missing. r²SCAN+rVV10 misplaces the f levels of Ce, so the transitions from or to them are unreliable.", "The remaining notes are on the crystal's structure and ground state.", "The magnetic order is undecided, since the lowest states are too close to rank with confidence.", "The gap depends on the order: in r²SCAN+rVV10 and on the same k-points, another state, with opposed spins and no net moment, has a gap that is 0.06 eV wider."]}, "run_times": {"this_property": ["HSE06 single point with band energies (8 atoms, 45 k-points, bands at 7 k-points, spin-polarised): 4.7 min on 16 vCPUs (Intel Xeon).", "r²SCAN+rVV10 single point with independent-particle optics, 2 runs (8 atoms, 180 k-points, spin-polarised): 64 s (1 k-point for the optics, 31 empty bands) and 6.8 min (58 empty bands, k·p interpolation between the k-points) on 16 vCPUs (Intel Xeon).", "Together these used 3.3 vCPU-hours."]}}